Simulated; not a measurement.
{"formula": "CaMn2Al9", "space_group": "P6/mmm", "property": "plasma frequency and Fermi velocity", "method": {"name": "r²SCAN", "program": "The DFT code and BoltzTraP2 26.3.1", "known_error": "In our tests on 28 metals, its plasma frequencies missed the measured ones by 13% in the median and were mostly too high, most of all in the magnets Fe and FeSn, at 1.7 and 2.6 times the measured."}, "notes": ["BoltzTraP2 interpolated the bands from 1680 irreducible k-points. The sums over the Fermi surface are at 300 K, without spin–orbit coupling. The plasma frequency is Drude's, unscreened. All electrons are taken to have one mean free path λ, which isn't calculated. Correlations that make electrons heavier are left out.", "These are the figures of the magnetic order that is given, and can change much with that order.", "The remaining notes are on the crystal's structure and ground state.", "r²SCAN can give a metal moments that are too large, or that the real one lacks, and can choose the wrong order."], "caution": "Some of these results are doubtful; see the notes after them.", "structure": {"cell": {"a": 8.678, "c": 3.036}, "sites": [["Ca", "1a", 0, 0, 0], ["Mn", "2c", "1/3", "2/3", 0], ["Al", "3f", 0.5, 0, 0], ["Al", "6m", 0.1902, 0.3804, 0.5]], "relaxed_in": "r²SCAN", "starting_structure": "a calculated one from the Alexandria database"}, "values": {"plasma_frequency_eV": 2.89, "rms_fermi_velocity_1e5_m_per_s": 5.35, "resistivity_times_mean_free_path_1e-16_ohm_m2": 35.2, "lowest_plasma_frequency_eV": 1.19, "highest_plasma_frequency_eV": 4.72, "resistivity_times_mean_free_path_along_best_axis_1e-16_ohm_m2": 14.2, "resistivity_times_mean_free_path_along_worst_axis_1e-16_ohm_m2": 136}, "ground_state": {"method": "r²SCAN", "program": "dft", "energy_above_hull_meV_per_atom": 88, "magnetic_order": "antiferromagnetic"}, "notes_on_the_results": {"notes": ["The plasma frequency is 1.19 eV in the ab plane and 4.72 along c, with a root mean square of 2.89. On their own k-mesh, these sums have 0.18 states per eV and atom at the Fermi level.", "The resistivity times λ is 136 × 10⁻¹⁶ Ω m² in the ab plane and 14.2 along c, with a harmonic mean of 35.2.", "Its free electrons move almost only along one direction. Such a metal often opens a gap by a Peierls distortion, which needs a larger cell or less symmetry than the relaxation allows.", "The remaining notes are on the crystal's structure and ground state.", "Another structure of this formula, one built by analogy with a form of CaCo₂Al₉, in space group P6/mmm too, with much the same sites but 9% larger in volume, lies 7 meV per atom below the crystal."]}, "run_times": {"this_property": ["r²SCAN single point with band energies, 13 runs (24 atoms, 288 k-points, spin-polarised): from 39 s to 83 s (both of those: bands at 420 k-points) on 16 vCPUs (AMD EPYC), summing to 14 min.", "BoltzTraP2, band interpolation and Boltzmann transport, 5 runs (24 atoms): from 4 s (22 bands, 54 irreducible k-points) to 21 s (24 bands, 1,680 irreducible k-points) on 4 vCPUs (Intel Xeon), summing to 43 s.", "Together these used 3.9 vCPU-hours."]}}